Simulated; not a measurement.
{"formula": "Ba3Er2Cu2PtO10", "space_group": "C2/m", "property": "dielectric response", "method": {"name": "r²SCAN finite displacements for the vibrations and the Born charges, by forces and Berry phases, and HSE06 perturbation theory for the electronic permittivity, at 0 K, in its magnetic order", "program": "our DFT code", "known_error": "In our tests of this method on magnetic insulators in which HSE06 gave a value, most of them with a U, the electronic permittivity was typically 5% from the measured one (12 crystals, whose mean errors reached 10%), and the static one typically 7% (15, many measured at room temperature, whose mean errors reached 21%), but no tested crystal had 4f in the core."}, "notes": ["Perturbation theory here doesn't take r²SCAN with spin, so the electronic permittivity is HSE06's, on the same structure.", "The indices and the reflectance, at normal incidence, hold well below the gap and above the vibrations, and the polarisability is by Clausius and Mossotti's relation. A single permittivity is a mean over directions, and the single index and the reflectance follow from the mean electronic permittivity. The principal indices are listed lowest first, and the birefringence is their spread.", "Tensors have x along a and y in the plane of a and b, and a Born tensor is that of the atom at its site's listed position, with a row for each direction of the field. An element's sites are numbered in the structure's order.", "The listed frequencies are harmonic, at Γ and transverse, with each degenerate set given once. Stability away from Γ wasn't calculated.", "The values leave out spin–orbit coupling.", "The remaining notes are on the crystal's structure and ground state.", "Er is calculated as trivalent, with its 4f electrons held in the core, so their moment and levels are left out. Its PAW file is pslibrary's, regenerated with an added f projector that was set by agreement with VASP.", "The ground state's values with spin–orbit coupling are our DFT code's without it, plus the changes that VASP finds in r²SCAN, since our DFT code can't add it with our PAW files that hold 4f electrons in the core.", "r²SCAN can choose the wrong magnetic order, or give one to a crystal that really has none."], "caution": "Some of these results are doubtful; see the notes after them.", "structure": {"cell": {"a": 12.417, "b": 5.8, "c": 7.363, "beta": 105.68}, "sites": [["Ba", "2a", 0, 0, 0], ["Ba", "4i", 0.1528, 0, 0.5397], ["Er", "4i", 0.3107, 0, 0.1255], ["Cu", "4i", 0.4104, 0, 0.8004], ["Pt", "2d", 0, 0.5, 0.5], ["O", "4i", 0.3326, 0, 0.4491], ["O", "8j", 0.0183, 0.281, 0.7206], ["O", "8j", 0.184, 0.2714, 0.1262]], "relaxed_in": "r²SCAN", "starting_structure": "a calculated one from the Materials Project"}, "values": {"static_permittivity": 14.5, "electronic_permittivity": 4.35, "ionic_permittivity": 10.2, "refractive_index": 2.09, "principal_refractive_indices": [2.028, 2.039, 2.186], "birefringence": 0.159, "reflectance_below_the_gap": 0.124, "electronic_polarisability_Å3_per_formula_unit": 32.1, "static_permittivity_tensor": [[13.4, 0, 0], [0, 13.5, 0], [0, 0, 16.7]], "electronic_permittivity_tensor": [[4.59, 0, -0.29], [0, 4.11, 0], [-0.29, 0, 4.35]], "born_charges_e": [{"site": "Ba1", "mean": 3.01, "tensor": [[2.45, 0, 0.16], [0, 3.5, 0], [0.05, 0, 3.08]]}, {"site": "Ba2", "mean": 2.91, "tensor": [[3.31, 0, -0.05], [0, 3.13, 0], [0.12, 0, 2.29]]}, {"site": "Er", "mean": 3.78, "tensor": [[3.94, 0, 0.09], [0, 3.38, 0], [-0.08, 0, 4.01]]}, {"site": "Cu", "mean": 1.62, "tensor": [[2.13, 0, -0.72], [0, 1.44, 0], [-0.92, 0, 1.27]]}, {"site": "Pt", "mean": 2.28, "tensor": [[2.39, 0, -0.39], [0, 1.5, 0], [-0.13, 0, 2.95]]}, {"site": "O1", "mean": -2.24, "tensor": [[-3.22, 0, -0.06], [0, -1.47, 0], [-0.1, 0, -2.03]]}, {"site": "O2", "mean": -2.04, "tensor": [[-1.8, 0.05, 0.27], [0.01, -2.05, 0.49], [0.27, 0.56, -2.28]]}, {"site": "O3", "mean": -2.31, "tensor": [[-2.49, 0.69, 0.16], [0.67, -2.44, 0.08], [0.24, -0.02, -2.01]]}], "infrared_active_frequencies_cm-1": [76, 86, 92, 111, 118, 131, 131, 150, 165, 181, 188, 244, 263, 272, 281, 304, 309, 339, 348, 397, 415, 456, 458, 535, 563, 569, 605], "permittivity_that_each_adds": [1.99, 0.25, 0.28, 0.77, 0.01, 0.76, 0.61, 0.13, 0.86, 0.29, 0.45, 0.01, 0.04, 0.04, 0.09, 0.28, 1.01, 0.01, 0.7, 0.16, 0.2, 0.43, 0.07, 0.2, 0.17, 0.38, 0.0], "other_optical_frequencies_cm-1": [68, 100, 114, 126, 137, 145, 152, 166, 170, 214, 216, 274, 276, 286, 306, 347, 362, 435, 444, 507, 581, 604, 617, 638], "highest_polar_longitudinal_frequency_cm-1": 668}, "ground_state": {"method": "r²SCAN", "program": "our DFT code", "energy_above_hull_meV_per_atom": 0, "magnetic_order_without_4f_moments": "antiferromagnetic"}, "notes_on_the_results": {"notes": ["Of the 10.2 that the ions add to the mean permittivity, 1.99 comes from the vibration at 76 cm⁻¹ (kinetic energy 68% Ba and 16% Er), 1.01 from that at 309 cm⁻¹ (85% O) and 0.86 from that at 165 cm⁻¹ (32% Er, 20% Cu, 20% Pt, 17% Ba and 10% O). The polar vibrations' mean frequency, weighted by what each adds and taken over inverse squares, is 126 cm⁻¹.", "The lowest optical vibration's kinetic energy is 99% Ba, and the highest one's 100% O.", "Where the gap without exact exchange is narrow or closed, as it is here, HSE06's electronic permittivity can be far off.", "The structure's symmetry forbids piezoelectricity.", "For comparison, the crystal was relaxed again and calculated wholly in PBEsol, with a U of 7 eV on Cu. Its volume there is 1.9% smaller. Its gap on the k-mesh is then 1.16 eV. That gives a mean electronic permittivity of 5.40 and a static one of 16.4, with the lowest vibration at 66 cm⁻¹. That relaxation, and any run in PBEsol with phonons or Berry phases, count in this record's times, but not in its values.", "The remaining notes are on the crystal's structure and ground state.", "Without a U, the gap in r²SCAN of a compound with moments on an open d shell can be several times too narrow."]}, "run_times": {"this_property": ["Our DFT code, r²SCAN finite-difference Γ-point phonons with their ground state (18 atoms, 72 k-points, spin-polarised): 50 min on 16 vCPUs (Intel Xeon).", "Our DFT code, r²SCAN single point with Berry-phase polarisation, 33 runs (18 atoms, 100 k-points, spin-polarised): 14 to 57 s each on 16 vCPUs, summing to 20 min.", "Our DFT code, HSE06 single point (18 atoms, 3×3×3 k-mesh, spin-polarised): 6.4 min on 16 vCPUs (Intel Xeon).", "Our DFT code, HSE06 DFPT permittivity and Born charges with their ground state (18 atoms, 3×3×3 k-mesh, spin-polarised): 9.7 min on 32 vCPUs (Intel Xeon).", "Our DFT code, PBEsol+U single point, 4 runs (18 atoms, spin-polarised): from 28 s (30 k-points, light settings) to 58 s (36 k-points) on 4 vCPUs (AMD EPYC), summing to 3.0 min.", "Our DFT code, PBEsol+U single point (18 atoms, 180 k-points, spin-polarised): 57 s on 16 vCPUs (AMD EPYC).", "Our DFT code, PBEsol+U search for the lowest filling of the orbitals, 2 runs (18 atoms, 15 k-points, spin-polarised, light settings): 21 to 23 s each on 4 vCPUs (AMD EPYC).", "Our DFT code, PBEsol+U relaxation (18 atoms, 36 k-points, spin-polarised, 8 steps): 85 s on 16 vCPUs (AMD EPYC).", "Our DFT code, PBEsol+U single point with band energies, 2 runs (18 atoms, 180 k-points, spin-polarised): 66 s (bands at 30 k-points) and 1.9 min (bands at 107 k-points) on 16 vCPUs (AMD EPYC).", "Our DFT code, PBEsol+U DFPT Γ-point phonons, permittivity and Born charges with their ground state (18 atoms, 96 k-points, 384-point k-mesh for the field's response in a reduced basis, spin-polarised): 72 min on 16 vCPUs (Intel Xeon).", "Together these used 46 vCPU-hours."]}}